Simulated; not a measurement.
{"formula": "Rb2RuOs3O12", "space_group": "R-3m", "property": "band gap", "method": {"name": "HSE06, without phonons or spin–orbit coupling", "program": "dft", "known_error": "In our one test on a magnet of a 4d or 5d metal HSE06's gap was about 2 eV wider than the measured one, and in 44 magnetic insulators of 3d metals it missed by 0.7 eV on average."}, "notes": ["Whether the gap is direct is judged in the zone of the magnetic cell, which is twice as large as the crystal's primitive cell and folds its bands.", "HSE06 with spin–orbit coupling isn't set up here for magnets.", "Spin–orbit coupling, which is left out, may change this gap.", "The remaining notes are on the crystal's structure and ground state.", "Without a U, r²SCAN can turn an insulating oxide or halide with moments into a metal.", "The magnetic orders were compared without spin–orbit coupling, which is strong on Ru and Os, and can change which is lowest.", "r²SCAN can give a metal moments that are too large, or that the real one lacks, and can choose the wrong order."], "caution": "Some of these results are doubtful; see the notes after them.", "values": {"band_gap_eV": 0.39, "gap_type": "direct", "least_direct_gap_eV": 0.39, "band_gap_with_spin_orbit_eV": null}, "structure": {"cell": {"a": 7.167, "c": 17.404}, "sites": [["Rb", "6c", 0, 0, 0.3753], ["Ru", "3a", 0, 0, 0], ["Os", "9d", 0.5, 0, 0.5], ["O", "18h", 0.1276, 0.8724, 0.1883], ["O", "18h", 0.1289, 0.8711, 0.9373]], "relaxed_in": "r²SCAN", "starting_structure": "a calculated one from the Alexandria database"}, "ground_state": {"method": "r²SCAN", "program": "dft", "energy_above_hull_meV_per_atom": 9, "band_gap_eV": 0.0, "band_gap_with_spin_orbit_eV": 0.0, "magnetic_order": "antiferromagnetic", "kind_of_order_is_decided_in_this_method": false}, "notes_on_the_results": {"notes": ["HSE06's state is the lower of two that were found with the d or f orbitals filled differently, by 2 meV per atom.", "HSE06 can hold up moments and open a false gap in a compound of a 4d or 5d metal that is really a metal, as many ruthenates and molybdates are.", "The remaining notes are on the crystal's structure and ground state.", "The magnetic order is undecided, since the lowest states are too close to rank with confidence.", "In its magnetic order, a distortion shifts atoms by up to 0.09 Å, which is averaged out in the structure that is given."]}, "run_times": {"this_property": ["HSE06 single point with band energies, 3 runs (36 atoms, 36 k-points, spin-polarised): from 4.3 min (bands at 14 k-points) to 5.9 min (bands at 7 k-points) on 32 vCPUs (Intel Xeon), summing to 16 min.", "PBEsol+U single point, 6 runs (36 atoms, 4 k-points, spin-polarised): 15 to 21 s each on 4 vCPUs (Intel Xeon), summing to 1.9 min.", "PBEsol+U search for the lowest filling of the orbitals (36 atoms, 4 k-points, spin-polarised, light settings): 2.8 min on 4 vCPUs (Intel Xeon).", "Together these used 8.6 vCPU-hours."]}}